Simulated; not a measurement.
{"formula": "Si", "crystal": "Si", "space_group": "Fd-3m", "property": "how much a point defect lowers the lattice thermal conductivity", "of": {"defect": "Li on Si's site", "site": "8a (0.125, 0.125, 0.125)", "charge": 0, "unpaired_electrons": 1, "masses_amu": {"Li": 6.9, "Si": 28.1}, "1e20_per_cm3_as_percent_of_the_atoms": 0.2}, "method": {"programs": "VASP 6.6.1, with our own scripts for the relaxations and force constants", "steps": ["The defect's spin and starting structure were taken from a separate search of ours in VASP, among several structures. By that search's energies in r²SCAN, set against HSE06's band edges, this is its stable charge for Fermi levels from 0.27 to 0.71 eV above the valence-band top, in a gap of 1.14 eV.", "The aim was to relax it in r²SCAN in supercells of 64 and 216 sites, and in HSE06 and PBEsol in 64, and to take its force constants from moving the nearby atoms by ±0.02 Å, for its scattering of phonons. The runs have a cutoff of 420 eV and one k-point, away from Γ, but for r²SCAN's relaxation in the small supercell, which has 4 symmetric ones."], "sites_in_the_supercells": {"small": 64, "large": 216}}, "no_result": "Relaxed in r²SCAN, in the small supercell with 4 symmetric k-points, its highest filled level lies only 0.08 eV below the lowest empty one of that spin. Its vibrations would then mix those levels, which force constants don't describe.", "structure": {"host": {"cell_in_Å": {"r²SCAN": {"a": 5.44}, "HSE06": {"a": 5.432}, "PBEsol": {"a": 5.436}}, "sites_in_r²SCAN": [["Si", "8a", 0.125, 0.125, 0.125]], "origin_choice": 2, "starting_structure": "a measured one from the Crystallography Open Database"}}, "run_times": ["r²SCAN relaxation in VASP, 2 runs (64 atoms): 363 to 1,592 s each on 32 vCPUs (AMD EPYC)."]}